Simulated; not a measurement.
{"formula": "C3H6K2N10O4", "space_group": "P-1", "property": "electric field gradients and quadrupole couplings", "method": {"name": "r²SCAN+rVV10", "program": "dft", "known_error": "In our tests on 74 crystals, 83 quadrupole couplings of various elements lay typically 10% from the measured ones, and within 25% four times in five, though small ones can be far off."}, "notes": ["The gradients are for atoms at rest. Vzz is the tensor's principal value of largest size. A coupling is the size of eQVzz/h, for the isotope's tabulated quadrupole moment Q (Stone, IAEA, INDC(NDS)-0833, 2021). A site's number counts its element's sites in the structure's order.", "Our tests had no ²H, and no ¹⁴N in a molecule. Where water or a CH₃, NH₃ or NH₄ group turns, a measured coupling is an average, and can be far smaller.", "The remaining notes are on the crystal's structure and ground state.", "The gap in r²SCAN+rVV10 is typically 20 to 30% too narrow, by our tests."], "caution": "Some of these results are doubtful; see the notes after them.", "structure": {"cell": {"a": 6.879, "b": 9.235, "c": 9.97, "alpha": 110.67, "beta": 108.36, "gamma": 97.03}, "sites": [["K", "2i", 0.0036, 0.1706, 0.1575], ["K", "2i", 0.4227, 0.6151, 0.687], ["C", "2i", 0.1673, 0.4002, 0.9138], ["C", "2i", 0.2913, 0.5634, 0.0118], ["C", "2i", 0.474, 0.7705, 0.2093], ["O", "2i", 0.1135, 0.3831, 0.6576], ["O", "2i", 0.1706, 0.8135, 0.6323], ["O", "2i", 0.2323, 0.4949, 0.3548], ["O", "2i", 0.3353, 0.0832, 0.0811], ["N", "2i", -0.0038, 0.1573, 0.8375], ["N", "2i", 0.0156, 0.8255, 0.2893], ["N", "2i", 0.0925, 0.3264, 0.7569], ["N", "2i", 0.1071, 0.2935, 0.9639], ["N", "2i", 0.3383, 0.6723, 0.96], ["N", "2i", 0.349, 0.1847, 0.4283], ["N", "2i", 0.3839, 0.1585, 0.5346], ["N", "2i", 0.3728, 0.6192, 0.1694], ["N", "2i", 0.4116, 0.1132, 0.6395], ["N", "2i", 0.4595, 0.8086, 0.0903], ["H", "2i", 0.0619, 0.7533, 0.5264], ["H", "2i", 0.1033, 0.5287, 0.3581], ["H", "2i", 0.2354, 0.9119, 0.6309], ["H", "2i", 0.2708, 0.5389, 0.2869], ["H", "2i", 0.3836, 0.1091, 0.0081], ["H", "2i", 0.4001, 0.9985, 0.097]], "relaxed_in": "r²SCAN+rVV10", "starting_structure": "a calculated one from the Materials Cloud three-dimensional crystals database, as copied in the data set Massive Atomic Diversity"}, "values": {"sites": {"K1": {"Vzz_1e21_V_per_m2": -1.68, "asymmetry": 0.59, "isotope": "39K", "quadrupole_coupling_size_MHz": 2.45, "highest_NQR_line_MHz": 1.29}, "K2": {"Vzz_1e21_V_per_m2": 1.15, "asymmetry": 0.65, "isotope": "39K", "quadrupole_coupling_size_MHz": 1.68, "highest_NQR_line_MHz": 0.897}, "C1": {"Vzz_1e21_V_per_m2": -1.44, "asymmetry": 0.9}, "C2": {"Vzz_1e21_V_per_m2": -0.9, "asymmetry": 0.57}, "C3": {"Vzz_1e21_V_per_m2": -1.29, "asymmetry": 0.79}, "O1": {"Vzz_1e21_V_per_m2": 26.6, "asymmetry": 0.2, "isotope": "17O", "quadrupole_coupling_size_MHz": 16.5, "highest_NQR_line_MHz": 4.9}, "O2": {"Vzz_1e21_V_per_m2": -13.9, "asymmetry": 0.83, "isotope": "17O", "quadrupole_coupling_size_MHz": 8.61, "highest_NQR_line_MHz": 2.34}, "O3": {"Vzz_1e21_V_per_m2": -13.4, "asymmetry": 0.79, "isotope": "17O", "quadrupole_coupling_size_MHz": 8.28, "highest_NQR_line_MHz": 2.27}, "O4": {"Vzz_1e21_V_per_m2": -13.3, "asymmetry": 0.86, "isotope": "17O", "quadrupole_coupling_size_MHz": 8.24, "highest_NQR_line_MHz": 2.23}, "N1": {"Vzz_1e21_V_per_m2": -8.48, "asymmetry": 0.6, "Vzz_axis": "at 55° to its shortest bond (to N)", "isotope": "14N", "quadrupole_coupling_size_MHz": 4.19, "highest_NQR_line_MHz": 3.77}, "N2": {"Vzz_1e21_V_per_m2": 7.81, "asymmetry": 0.99, "isotope": "14N", "quadrupole_coupling_size_MHz": 3.86, "highest_NQR_line_MHz": 3.85}, "N3": {"Vzz_1e21_V_per_m2": -5.98, "asymmetry": 0.59, "Vzz_axis": "at 90° to its shortest bond (to O)", "isotope": "14N", "quadrupole_coupling_size_MHz": 2.96, "highest_NQR_line_MHz": 2.65}, "N4": {"Vzz_1e21_V_per_m2": -8.41, "asymmetry": 0.49, "Vzz_axis": "at 43° to its shortest bond (to C)", "isotope": "14N", "quadrupole_coupling_size_MHz": 4.16, "highest_NQR_line_MHz": 3.63}, "N5": {"Vzz_1e21_V_per_m2": -8.15, "asymmetry": 0.73, "Vzz_axis": "at 39° to its shortest bond (to C)", "isotope": "14N", "quadrupole_coupling_size_MHz": 4.03, "highest_NQR_line_MHz": 3.76}, "N6": {"Vzz_1e21_V_per_m2": 5.1, "asymmetry": 0.27, "Vzz_axis": "at 87° to its shortest bond (to N)", "isotope": "14N", "quadrupole_coupling_size_MHz": 2.52, "highest_NQR_line_MHz": 2.06}, "N7": {"Vzz_1e21_V_per_m2": 1.54, "asymmetry": 0.31, "Vzz_axis": "at 57° to its shortest bond (to N)", "isotope": "14N", "quadrupole_coupling_size_MHz": 0.762, "highest_NQR_line_MHz": 0.631}, "N8": {"Vzz_1e21_V_per_m2": -5.67, "asymmetry": 0.69, "Vzz_axis": "at 50° to its shortest bond (to C)", "isotope": "14N", "quadrupole_coupling_size_MHz": 2.8, "highest_NQR_line_MHz": 2.58}, "N9": {"Vzz_1e21_V_per_m2": 10.3, "asymmetry": 0.24, "Vzz_axis": "at 16° to its shortest bond (to N)", "isotope": "14N", "quadrupole_coupling_size_MHz": 5.07, "highest_NQR_line_MHz": 4.11}, "N10": {"Vzz_1e21_V_per_m2": 6.74, "asymmetry": 0.9, "Vzz_axis": "at 50° to its shortest bond (to C)", "isotope": "14N", "quadrupole_coupling_size_MHz": 3.33, "highest_NQR_line_MHz": 3.25}, "H1": {"Vzz_1e21_V_per_m2": 3.26, "asymmetry": 0.15, "isotope": "2H", "quadrupole_coupling_size_MHz": 0.225, "highest_NQR_line_MHz": 0.177}, "H2": {"Vzz_1e21_V_per_m2": 3.38, "asymmetry": 0.14, "isotope": "2H", "quadrupole_coupling_size_MHz": 0.234, "highest_NQR_line_MHz": 0.184}, "H3": {"Vzz_1e21_V_per_m2": 4.06, "asymmetry": 0.11, "isotope": "2H", "quadrupole_coupling_size_MHz": 0.28, "highest_NQR_line_MHz": 0.218}, "H4": {"Vzz_1e21_V_per_m2": 3.18, "asymmetry": 0.16, "isotope": "2H", "quadrupole_coupling_size_MHz": 0.22, "highest_NQR_line_MHz": 0.174}, "H5": {"Vzz_1e21_V_per_m2": 3.63, "asymmetry": 0.11, "isotope": "2H", "quadrupole_coupling_size_MHz": 0.251, "highest_NQR_line_MHz": 0.195}, "H6": {"Vzz_1e21_V_per_m2": 3.36, "asymmetry": 0.12, "isotope": "2H", "quadrupole_coupling_size_MHz": 0.232, "highest_NQR_line_MHz": 0.181}}}, "ground_state": {"method": "r²SCAN+rVV10", "program": "dft", "energy_above_hull_meV_per_atom": 297, "magnetic_order": "none"}, "notes_on_the_results": {"notes": ["By Löwdin's projections, N1's p orbital along the axis of Vzz holds 1.48 electrons, and the two across it 1.07 each on average; N4's p orbital along the axis of Vzz holds 1.55 electrons, and the two across it 1.12 each on average; N9's p orbital along the axis of Vzz holds 0.99 electrons, and the two across it 1.43 each on average. These counts move charge from anions to cations, so they compare only between sites with like neighbours, and to about 0.03 electron. In our tests such counts followed large changes of a gradient, but not always those of about 10%.", "Where the asymmetry is near 1, Vzz's sign and axis say little."]}, "run_times": {"this_property": ["r²SCAN+rVV10 single point with electric field gradients (50 atoms, 80 k-points): 26 s on 16 vCPUs (AMD EPYC).", "r²SCAN+rVV10 single point (50 atoms, 80 k-points): 41 s on 16 vCPUs (AMD EPYC).", "Together these used 18 vCPU-minutes."]}}